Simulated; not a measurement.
{"formula": "BaLaBiO4", "space_group": "Imma", "property": "band gap under pressure", "method": {"name": "r²SCAN, from cells of slightly less and more volume with the shape and atoms relaxed, at 0 K", "program": "dft", "known_error": "In our tests of r²SCAN on nine mostly stiff crystals without moments, the gap's dE/d ln V was on average 1.0 eV from the measured one and its dE/dP 7 meV per GPa, though a soft crystal's error per GPa can be many times that."}, "notes": ["The slopes leave out spin–orbit coupling, which can change them.", "The remaining notes are on the crystal's structure and ground state.", "With spin–orbit coupling a gap in r²SCAN is usually too narrow, so it needn't be nearer the real one than the gap without."], "caution": "Some of these results are doubtful; see the notes after them.", "values": {"gap_slope_with_pressure_meV_per_GPa": 7.8, "gap_slope_with_log_volume_eV": -0.74, "least_direct_gap_slope_with_log_volume_eV": -1.6, "hydrostatic_bulk_modulus_GPa": 94.6}, "structure": {"cell": {"a": 7.265, "b": 7.474, "c": 10.318}, "sites": [["Ba", "4e", 0, 0.25, 0.6239], ["La", "4a", 0, 0, 0], ["Bi", "4c", 0.25, 0.25, 0.25], ["O", "8h", 0, 0.035, 0.2354], ["O", "8i", 0.2142, 0.25, 0.018]], "relaxed_in": "r²SCAN", "starting_structure": "a calculated one from the Alexandria database"}, "ground_state": {"method": "r²SCAN", "program": "dft", "energy_above_hull_meV_per_atom": 111, "band_gap_eV": 2.41, "band_gap_with_spin_orbit_eV": 2.09, "magnetic_order": "none"}, "notes_on_the_results": {"notes": ["With 2% less and more volume (steps of 0.02 in ln V), and the shape and atoms relaxed, the pressure changes by +1.97 and −1.81 GPa, which is a bulk modulus of 94.6 GPa. Each 1% of volume changes a by 0.38%, b by 0.26% and c by 0.36%.", "The r²SCAN gap changes by +14 meV when squeezed and by −16 meV when stretched, so dE/d ln V is −0.74 eV and dE/dP is 7.8 meV per GPa.", "The least direct gap changes by +31 meV when squeezed and by −33 meV when stretched, so its dE/d ln V is −1.60 eV and its dE/dP is 16.9 meV per GPa.", "A slope of under 1 eV in the volume is within the method's error, so even its sign is unsure.", "The remaining notes are on the crystal's structure and ground state.", "Without spin–orbit coupling, a wide gap in r²SCAN of an oxide of Bi is typically within about 10% of the measured edge of absorption."]}, "run_times": {"this_property": ["r²SCAN relaxation in a fixed cell, 8 runs (14 atoms, 5×5×5 k-mesh): from 7 s (1 step) to 17 s (4 steps) on 16 vCPUs (AMD EPYC), summing to 90 s.", "r²SCAN single point with band energies, 3 runs (14 atoms, 45 k-points, bands at 20 k-points): 12 s each on 4 vCPUs (AMD EPYC), summing to 36 s.", "Together these used 26 vCPU-minutes."]}}